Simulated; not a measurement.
{"step": "Rh(CO)* → Rh* + CO*", "covered_by": "AlCl*, 10 in the cell, or 9.9 a nm²", "face": "Rh(111)", "about": "Part of a network of reactions for the thermal atomic layer deposition of Rh on itself. The slab was cut from the crystal at rev-vdW-DF2's lattice (a = 3.811 Å), and is 6.6 Å thick, with its lowest 50% of atoms held. In rev-vdW-DF2's tests of this slab with Cl, CO and an adatom, a finer k-mesh than the energies' moved an energy of adsorption by up to 0.01 eV (0.6%), a wider cell (where the site was the same) by 0.04 eV (2.1%), and more held layers by 0.06 eV (3.0%), where the percentages are of those energies' mean size. The clean slab has no moment in rev-vdW-DF2, but r²SCAN+rVV10 has a magnetic state that is 3 meV an atom lower, which isn't used.", "method": "Plane-wave PAW DFT in our DFT code. rev-vdW-DF2 made the structures and vibrations, from starts that learned potentials proposed, and r²SCAN+rVV10, optB88-vdW and RPBE are single points on those structures. optB88-vdW is close kin to rev-vdW-DF2, so their agreement shows little. RPBE has no dispersion, so it binds large fragments too weakly, to the slab and to each other. A star marks what is adsorbed. Energies are electronic, with no zero-point energy unless they say so. PET-MAD ran with D3 dispersion. The slab is Rh64, with its lowest 32 atoms held, in a cell of 1.01 nm² by 27.5 Å, with a dipole correction. Its k-mesh is 2×2 shifted for structures and 3×3 shifted for energies, which are extrapolated from a Gaussian smearing of 0.2 eV. Each energy had a search for lower electronic states. rev-vdW-DF2's also tested for a magnet, and the other methods have spin only where it found one. In a bond or a structure the slab's atoms are marked (s) and the layer's (l), and z is from the slab's highest atom under the layer alone. Atoms count as bonded within 1.22 times the sum of their covalent radii plus 0.1 Å, and hollows of different stacking aren't told apart. Wavenumbers are with the slab held still, so by the reduced mass the stretch of a bond to one of its atoms is too low, by up to about half where that atom is much the lighter. The layer is held still too, so the stretch of a heavy atom's bond to one of its light atoms can be several times too low. The layer's copies are spectators, and whatever the equation names is added to them. Every structure has that same count, which stay whole on the slab but are arranged anew, and its energy is taken against the layer alone, as its own search arranged it, which needn't be the lowest way. What is added can squeeze the spectators into the rest of a small cell, which can cost more than on a wide face at this coverage. Only a metal atom that is added, bare or in a complex, may bond to spectators, and not if one of its ligands is their like. Any other bond to one counts as another species, and so as another step. Whether such a layer would form, or last at a process's temperature, isn't tested here. Each reactant and product is at its lowest found, in a cell of its own with the whole layer.", "the_layer_alone_in_rev-vdW-DF2": {"copies_by_their_bonds": {"Al to 3 Rh": 9, "Al to 4 Rh": 1}, "contacts_of_bonding_length_between_copies": {"Al–Al": 13, "Al–Cl": 10}}, "search": "The learned potential PET-MAD began 18 scans and 40 guesses with the bonds half made, tried tops in 80 further arrangements of the spectators, and refined the lowest. DFT tried 2 of its lowest paths, and a lower one may exist. Moves between sites, of the spectators too, are taken to be faster than the step.", "known_errors": ["Against 15 barriers of small molecules on Ru, Rh, Ir and NiAl, derived from measurements (three are those of functionals that match molecular beams, one of them RPBE), the mean absolute error was 0.41 eV (46% of the mean size) in rev-vdW-DF2, 0.50 (55%) in r²SCAN+rVV10, 0.35 (39%) in optB88-vdW and 0.16 (18%) in RPBE. On average rev-vdW-DF2 put the 7 from the gas 0.56 eV (77%) too low, the 5 splittings on the surface 0.29 eV (31%) too low and the 3 recombinations 0.28 eV (22%) too high. In rev-vdW-DF2, 29 differences between them of over 0.2 eV (0.87 on average) were 58% off, and 86% had the right sign. So rev-vdW-DF2 missed our pass mark (0.2 eV and 25%, with differences under 50% off and 85% right in sign). RPBE met it. Trends between faces are barely tested. No measured case had a halogen, a precursor or a large ligand, or was on Mo or a silicide.", "In all 26 whole reactions that were checked against tabulated enthalpies (of metal halides, carbonyls and RuO₄), all four methods put the way from the gaseous precursor to the film too far uphill, by a mean 1.6 to 1.9 eV a molecule (47% to 57% of the mean size). Their spread doesn't show this error, and how it's shared among the steps is unknown.", "That check is of clean faces. Among spectators only two values were checked, water's binding among O on Ru and CO's barrier to burning among O on Rh (with 0.44 of a layer, against the measured 0.5), and the mean absolute error was 0.18 eV (20% of the mean size) in rev-vdW-DF2, 0.33 (37%) in r²SCAN+rVV10, 0.18 (21%) in optB88-vdW and 0.27 (30%) in RPBE. These are too few for a pass.", "A lower arrangement may exist. A fragment that is no step's reactant has seldom had such a start.", "Of 161 random states and tops on covered faces, a search twice as long from another seed found one lower by over 0.1 eV for 29 (18%), by 1.12 eV at most, and only a higher one for 25. It found one for 1 of the 2 that had none.", "In 14 random cases with no spin in the narrower cells, VASP's r²SCAN+rVV10 gave the saddles' heights over their two ends within 0.008 eV of this program's on average (1.0% of their mean size), and 0.04 eV at worst."], "outcome": "The top is a saddle that was converged on DFT's forces, with a negative curvature along its mode. DFT relaxations from its two sides gave the structures before and after it. Those could stop at 0.05 eV/Å, so either may be a shelf and no true minimum.", "top_above_the_reactants_eV": {"covered": {"rev-vdW-DF2": 1.22, "r²SCAN+rVV10": 1.18, "optB88-vdW": 1.38, "RPBE": 1.77, "range": "0.59 eV, 43% of their mean size (0.20 eV without RPBE)"}, "clean": {"rev-vdW-DF2": 0.35, "r²SCAN+rVV10": 0.31, "optB88-vdW": 0.34, "RPBE": 0.42}}, "top_above_the_products_eV": {"covered": {"rev-vdW-DF2": 0.75, "r²SCAN+rVV10": 0.94, "optB88-vdW": 0.43, "RPBE": 0.23, "range": "0.71 eV, 121% of their mean size (0.51 eV without RPBE)"}, "clean": {"rev-vdW-DF2": 0.21, "r²SCAN+rVV10": 0.14, "optB88-vdW": 0.16, "RPBE": 0.17}}, "reaction_energy_eV": {"covered": {"rev-vdW-DF2": 0.47, "r²SCAN+rVV10": 0.24, "optB88-vdW": 0.94, "RPBE": 1.54, "range": "1.30 eV, 163% of their mean size (0.70 eV without RPBE)", "signs": "agree"}, "clean": {"rev-vdW-DF2": 0.14, "r²SCAN+rVV10": 0.17, "optB88-vdW": 0.18, "RPBE": 0.25}}, "rise_of_the_top_from_the_clean_face_eV": {"rev-vdW-DF2": 1.09, "r²SCAN+rVV10": 1.21, "optB88-vdW": 1.06, "RPBE": 1.25, "range": "0.19 eV, 16% of their mean size (0.15 eV without RPBE)", "signs": "agree"}, "rates": {"about": "By transition-state theory, at kT/h over the highest in free energy of the top and the two sides, with no tunnelling, diffusion or count of equivalent paths. Where two fragments meet, a constant is per site, and is to be multiplied by both coverages. The adsorbate's atoms vibrate harmonically on a rigid slab, with imaginary modes and those under 50 cm⁻¹ raised to that, which understates the entropy of what is loosely bound. They leave out the layer's own vibrations and the entropy of its arrangements.", "°C": [200, 300, 400], "forward": {"rev-vdW-DF2_zero_point_change_to_the_top_eV": -0.07, "rev-vdW-DF2_prefactor_over_the_top_at_300_°C_per_s": "1.5e+14", "log10_rate_constant_per_s": {"rev-vdW-DF2": [1.8, 4.1, 5.6], "r²SCAN+rVV10": [2.2, 4.4, 5.9], "optB88-vdW": [0.1, 2.7, 4.4], "RPBE": [-4.0, -0.8, 1.5], "range": [6.2, 5.2, 4.4], "range_without_RPBE": [2.1, 1.7, 1.5]}}, "backward": {"rev-vdW-DF2_zero_point_change_to_the_top_eV": -0.03, "rev-vdW-DF2_prefactor_over_the_top_at_300_°C_per_s": "1.6e+14", "log10_rate_constant_per_s": {"rev-vdW-DF2": [6.5, 7.9, 8.9], "r²SCAN+rVV10": [4.5, 6.3, 7.5], "optB88-vdW": [9.9, 10.7, 11.3], "RPBE": [12.0, 12.5, 12.8], "range": [7.5, 6.2, 5.3], "range_without_RPBE": [5.4, 4.4, 3.8]}}}, "in_rev-vdW-DF2": {"apart": {"Rh(CO)*": "Rh to 4 Rh; Rh to a spectator's Al (×4)", "Rh*": "Rh to 3 Rh; Rh to a spectator's Al (×4); Rh to a spectator's Cl (×2)", "CO*": "C to 3 Rh"}, "along_the_path": {"before": {"eV_against_the_top_on_the_structures_mesh": -1.08, "parting_Rh1–C2_Å": 1.87, "bonded": "Rh to 2 Rh; Rh to a spectator's Al (×3); Rh to a spectator's Cl"}, "top": {"eV_against_the_top_on_the_structures_mesh": 0.0, "parting_Rh1–C2_Å": 2.69, "bonded": "Rh to 2 Rh; Rh to a spectator's Al (×4); Rh to a spectator's Cl (×2)"}, "after": {"eV_against_the_top_on_the_structures_mesh": -0.4, "parting_Rh1–C2_Å": 4.24, "bonded": "Rh to 3 Rh; Rh to a spectator's Al (×4); Rh to a spectator's Cl (×2)"}}, "at_the_top": {"bonds_to_the_slab_Å": {"Rh1–Rh(s)": [2.86, 3.11]}, "own_bonds_Å": {"C2–O3": 1.14}, "bader_charge_e": -1.05, "bader_charges_e": {"Rh1": -1.02, "C2": 1.09, "O3": -1.12}, "work_function_eV": {"the_layer_alone": 5.01, "with_it": 5.13}, "wavenumbers_cm-1": "128i 61 73 92 125 168 199 206 2072", "to_the_nearest_spectators_Å": ["Rh1–Al(l) 2.38", "Rh1–Al(l) 2.53", "Rh1–Al(l) 2.54", "Rh1–Al(l) 2.56", "Rh1–Cl(l) 2.53", "Rh1–Cl(l) 2.64"], "structure_Å": "Rh1 0.00 0.00 2.32; C2 -1.04 0.66 4.71; O3 -0.89 0.46 5.82; Rh(s) -0.28 -1.00 -0.34; Rh(s) 1.08 1.27 -0.30; Al(l) -0.38 2.20 1.52; Al(l) -0.03 -2.42 1.58; Al(l) -2.44 0.26 1.70; Al(l) 2.36 0.77 1.71; Cl(l) -0.07 -2.09 3.75; Cl(l) 1.82 1.19 3.82"}}, "doubts": ["Some of these results are doubtful; see the notes after them."], "notes_on_the_results": {"doubts": ["Rh(CO)*, with the layer, moves an atom of the slab by about 1.35 Å, so it doesn't simply lie on the face as that was cut.", "In rev-vdW-DF2 1 of 3 starts of CO* didn't stay as they were. The lowest of those bonded to a spectator, or changed or pushed off one, 0.44 eV below the given state, which may be short-lived."]}, "run_times": ["a search for a fragment's layers with the learned potential PET-MAD (96 atoms): 2,758 s on 16 vCPUs (AMD EPYC).", "anneals by molecular dynamics, and relaxations with a learned potential, and not DFT (84 atoms): 102 s on one shared H100.", "relaxations with a learned potential, and not DFT (84 atoms): 2 s on one shared H100.", "rev-vdW-DF2 relaxation of a slab in our DFT code, 4 runs (84 atoms): 61 to 103 s each on 16 vCPUs (AMD EPYC).", "rev-vdW-DF2 single point on a slab in our DFT code, with a search for lower electronic states, 4 runs (84 to 87 atoms): 20 to 1,408 s each on 16 vCPUs (AMD EPYC, Intel Xeon).", "a search for a fragment's poses with the learned potential PET-MAD (67 atoms): 126 s on 16 vCPUs (AMD EPYC).", "a search for a step's saddles with the learned potential PET-MAD, 2 runs (67 to 87 atoms): 878 to 1,900 s each on 16 vCPUs (AMD EPYC, Intel Xeon).", "a search for a fragment's poses among spectators with the learned potential PET-MAD (87 atoms): 725 s on 16 vCPUs (Intel Xeon).", "rev-vdW-DF2 search for a saddle and its ends in our DFT code, with the learned potential PET-MAD choosing the steps (87 atoms): 3,083 s on 16 vCPUs (Intel Xeon).", "r²SCAN+rVV10 single point on a slab in our DFT code, with a search for lower electronic states, 2 runs (84 to 87 atoms): 363 to 374 s each on 16 vCPUs (Intel Xeon).", "optB88-vdW single point on a slab in our DFT code, with a search for lower electronic states, 2 runs (84 to 87 atoms): 59 to 66 s each on 16 vCPUs (AMD EPYC).", "RPBE single point on a slab in our DFT code, with a search for lower electronic states, 2 runs (84 to 87 atoms): 50 to 57 s each on 16 vCPUs (AMD EPYC).", "rev-vdW-DF2 force constants of an adsorbate by finite differences in our DFT code (87 atoms): 398 s on 16 vCPUs (Intel Xeon)."]}